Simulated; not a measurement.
{"layers_of": "CH3", "formula": "CH3", "series": "Only the coverage changes.", "face": "Ni₂Al₃(10-11)", "about": "Part of a network of reactions for the thermal atomic layer deposition of Ni2Al3 on itself. The slab was cut from the crystal at rev-vdW-DF2's lattice (a = 4.023, c = 4.895 Å), and is 8.5 Å thick, with its lowest 56% of atoms held and Al outermost. In rev-vdW-DF2 it had the lowest surface energy of 27 endings of 9 low-index faces that aren't polar, each in its smallest cell, at chemical potentials midway between those of the film's equilibria with its two neighbouring solids. In rev-vdW-DF2's tests of this slab with Cl, CO and an adatom, a finer k-mesh than the energies' moved an energy of adsorption by up to 0.01 eV (0.9%), a wider cell (where the site was the same) by 0.01 eV (0.9%), and more held layers by 0.04 eV (2.9%), where the percentages are of those energies' mean size.", "method": "Plane-wave PAW DFT in our DFT code. rev-vdW-DF2 made the structures and vibrations, from starts that learned potentials proposed, and r²SCAN+rVV10, optB88-vdW and RPBE are single points on those structures. optB88-vdW is close kin to rev-vdW-DF2, so their agreement shows little. RPBE has no dispersion, so it binds large fragments too weakly, to the slab and to each other. A star marks what is adsorbed. Energies are electronic, with no zero-point energy unless they say so. PET-MAD ran with D3 dispersion. The slab is Al60Ni30, with its lowest 50 atoms held, in a cell of 1.21 nm² by 25 Å, with a dipole correction. Its k-mesh is 2×2 shifted for structures and 3×3 for energies, which are extrapolated from a Gaussian smearing of 0.2 eV. Each energy had a search for lower electronic states. rev-vdW-DF2's also tested for a magnet, and the other methods have spin only where it found one. Each layer is the lowest that was found with every copy whole and touching the slab, and with no atom of the slab over about 1.8 Å from its site. It has to repeat with the cell, so an order that doesn't fit is missed. Copies may not come within bonding distance, of about 1.25 single bonds, except by metal, Si or B atoms, or as bare P. Nothing here tests a layer against breaking up, or against a compound of the film.", "known_errors": ["Against 9 binding energies of H, O and small molecules on Ru, Rh and Ir, derived from measurements, the mean absolute error was 0.33 eV (29% of the mean size) in rev-vdW-DF2, 0.49 (43%) in r²SCAN+rVV10, 0.33 (29%) in optB88-vdW and 0.29 (25%) in RPBE. In rev-vdW-DF2, all of them were too strong. RPBE's error is mostly that of NH₃ and two alkanes, which it binds too weakly or not at all. In rev-vdW-DF2, 7 differences between them of over 0.2 eV (0.61 on average) were 25% off, and 100% had the right sign. So rev-vdW-DF2 missed our pass mark (0.2 eV and 25%, with differences under 50% off and 85% right in sign). Trends between faces are barely tested. No measured case had a halogen, a precursor or a large ligand, or was on Mo or a compound.", "Against the 7 densest layers seen in vacuum on Ru and Rh, the mean absolute error was 0.10 of a layer (17% of the mean size) in rev-vdW-DF2, 0.14 (23%) in r²SCAN+rVV10, 0.10 (17%) in optB88-vdW and 0.08 (14%) in RPBE. Ours end where one more molecule binds by under 30 kT, partly at assumed temperatures, and Cl's and Br's were 56% and 31% too dense in rev-vdW-DF2, though slow sticking may limit the measured ones. Against 2 measured falls of binding with coverage on Ru, the mean absolute error was 0.18 eV (41% of the mean size) in rev-vdW-DF2, 0.15 (34%) in r²SCAN+rVV10, 0.18 (40%) in optB88-vdW and 0.07 (16%) in RPBE. So rev-vdW-DF2 met our pass mark (20% in the layers, and 0.2 eV and 50% in the falls). No measured case was of a large ligand, or on Mo or a compound.", "For 42 random fragments and faces, a search twice as long from another seed differed by 0.010 eV a copy on average over 216 counts (4% of their mean change with coverage), and 0.24 at worst, where no atom of the slab had moved by over 0.8 Å. Where one had, it was 0.037 eV a copy on average over 69 counts (11% of their mean change with coverage), and 0.23 at worst.", "In 54 random cases with no spin in the narrower cells, VASP's r²SCAN+rVV10 gave the changes in a copy's mean energy with coverage within 0.011 eV of this program's on average (2.4% of their mean size), and 0.05 eV at worst."], "search": "At each count the learned potential PET-MAD began 64 to 96 relaxations, of ordered and random arrangements and of changes to the lowest. Another learned potential also ranked the lowest, with short anneals. DFT relaxed up to 4 of each count, and a lower one may exist.", "reaction": "CH3(g) → CH3*", "how_to_read": "A further copy's energy is the mean for those added since the row before. Structures have z from the clean slab's highest atom, and leave out H. Distances between copies leave out H. Only the last listed copy vibrates, with everything else still, and it needn't be a typical one.", "clean_face_in_rev-vdW-DF2": {"sides_Å": [[11.72, 0.0], [-5.55, 10.32]], "repeats_of_its_smallest_cell": 5, "work_function_eV": 3.87, "highest_atoms_Å": "Ni -1.27 9.65 -1.27; Ni 0.83 1.39 -1.27; Ni 2.19 7.58 -1.27; Ni 5.64 5.52 -1.28; Ni 9.09 3.45 -1.27; Ni 6.43 2.92 -1.21; Ni 2.98 4.98 -1.21; Ni 9.88 0.86 -1.21; Ni -3.93 9.11 -1.21; Ni -0.48 7.05 -1.21; Al 5.34 1.11 0.00; Al 1.90 3.17 0.00; Al 3.25 9.36 0.00; Al 6.70 7.30 0.00; Al -1.56 5.23 0.00; Al 7.98 1.59 -0.06; Al 4.53 3.67 -0.06; Al 5.88 9.85 -0.06; Al -2.38 7.78 -0.06; Al 1.07 5.72 -0.06; Al 0.63 8.89 -0.01; Al 2.72 0.63 0.00; Al 4.08 6.82 0.00; Al 7.53 4.76 -0.01; Al -0.73 2.70 -0.01"}, "layers": [{"copies": 1, "per_nm²": 0.8, "each_further_copy_eV": {"rev-vdW-DF2": -2.63, "r²SCAN+rVV10": -2.53, "optB88-vdW": -2.64, "RPBE": -2.27, "range": "0.37 eV, 15% of their mean size (0.11 eV without RPBE)", "signs": "agree"}, "in_rev-vdW-DF2": {"copies_by_their_bonds": {"C to 1 Al": 1}, "bonds_to_the_slab_Å": {"C–Al": "2.00"}, "mean_bader_charge_e": -0.74, "work_function_eV": 3.98, "largest_move_of_a_slab_atom_Å": 0.39, "the_last_copy's_wavenumbers_cm-1": "79 99 109 463 616 627 1161 1381 1397 2905 2972 2997", "structure_Å": "C 7.30 4.37 2.28"}}, {"copies": 5, "per_nm²": 4.1, "each_further_copy_eV": {"rev-vdW-DF2": -2.54, "r²SCAN+rVV10": -2.42, "optB88-vdW": -2.56, "RPBE": -2.13, "range": "0.43 eV, 18% of their mean size (0.14 eV without RPBE)", "signs": "agree"}, "mean_of_all_copies_eV": {"rev-vdW-DF2": -2.56, "r²SCAN+rVV10": -2.44, "optB88-vdW": -2.58, "RPBE": -2.16}, "in_rev-vdW-DF2": {"copies_by_their_bonds": {"C to 1 Al": 5}, "bonds_to_the_slab_Å": {"C–Al": "2.00"}, "to_the_nearest_other_copy_Å": "4.01 to 4.02", "mean_bader_charge_e": -0.73, "work_function_eV": 4.43, "largest_move_of_a_slab_atom_Å": 0.36, "the_last_copy's_wavenumbers_cm-1": "72 106 131 464 618 624 1165 1389 1399 2917 2986 2999", "structure_Å": "C 2.51 0.28 2.26; C 0.43 8.55 2.26; C 3.87 6.48 2.26; C 7.33 4.41 2.26; C -0.92 2.36 2.26"}}, {"copies": 7, "per_nm²": 5.8, "each_further_copy_eV": {"rev-vdW-DF2": -2.18, "r²SCAN+rVV10": -2.02, "optB88-vdW": -2.2, "RPBE": -1.63, "range": "0.57 eV, 28% of their mean size (0.18 eV without RPBE)", "signs": "agree"}, "mean_of_all_copies_eV": {"rev-vdW-DF2": -2.45, "r²SCAN+rVV10": -2.32, "optB88-vdW": -2.47, "RPBE": -2.01}, "in_rev-vdW-DF2": {"copies_by_their_bonds": {"C to 1 Al": 7}, "bonds_to_the_slab_Å": {"C–Al": "2.00 to 2.01"}, "to_the_nearest_other_copy_Å": "3.36 to 3.84", "mean_bader_charge_e": -0.71, "work_function_eV": 4.63, "largest_move_of_a_slab_atom_Å": 0.42, "the_last_copy's_wavenumbers_cm-1": "134 153 230 456 623 632 1165 1384 1392 2913 2976 3031", "structure_Å": "C -0.47 2.56 2.22; C 2.52 0.20 2.24; C 3.85 6.99 2.22; C 4.51 3.70 2.31; C 8.03 1.59 2.31; C 0.33 8.51 2.24; C 7.67 4.98 2.22"}}, {"copies": 10, "per_nm²": 8.3, "each_further_copy_eV": {"rev-vdW-DF2": -2.04, "r²SCAN+rVV10": -1.92, "optB88-vdW": -2.06, "RPBE": -1.35, "range": "0.71 eV, 39% of their mean size (0.14 eV without RPBE)", "signs": "agree"}, "mean_of_all_copies_eV": {"rev-vdW-DF2": -2.33, "r²SCAN+rVV10": -2.2, "optB88-vdW": -2.35, "RPBE": -1.81}, "in_rev-vdW-DF2": {"copies_by_their_bonds": {"C to 1 Al": 10}, "bonds_to_the_slab_Å": {"C–Al": "2.00 to 2.01"}, "to_the_nearest_other_copy_Å": "3.31 to 3.32", "mean_bader_charge_e": -0.7, "work_function_eV": 4.82, "largest_move_of_a_slab_atom_Å": 0.38, "the_last_copy's_wavenumbers_cm-1": "186 208 302 458 603 629 1162 1392 1407 2945 3009 3050", "structure_Å": "C 4.58 3.74 2.25; C 0.75 9.10 2.16; C 7.66 4.97 2.16; C 8.04 1.68 2.25; C 2.85 0.84 2.16; C -0.60 2.91 2.16; C 1.13 5.81 2.25; C 5.94 9.93 2.25; C 4.20 7.04 2.16; C -2.33 7.87 2.25"}}, {"copies": 11, "per_nm²": 9.1, "each_further_copy_eV": {"rev-vdW-DF2": -0.45, "r²SCAN+rVV10": -0.48, "optB88-vdW": -0.36, "RPBE": 0.51, "range": "0.99 eV, 220% of their mean size (0.12 eV without RPBE)", "signs": "differ, but only by RPBE's"}, "mean_of_all_copies_eV": {"rev-vdW-DF2": -2.16, "r²SCAN+rVV10": -2.04, "optB88-vdW": -2.17, "RPBE": -1.6}, "in_rev-vdW-DF2": {"copies_by_their_bonds": {"C to 1 Al": 10, "C to 2 Al": 1}, "bonds_to_the_slab_Å": {"C–Al": "2.01 to 2.19"}, "to_the_nearest_other_copy_Å": "2.99 to 3.40", "mean_bader_charge_e": -0.71, "work_function_eV": 4.58, "largest_move_of_a_slab_atom_Å": 0.53, "the_last_copy_is_bonded": "C to 1 Al", "the_last_copy's_wavenumbers_cm-1": "192 227 312 447 607 644 1168 1391 1394 2948 3018 3037", "structure_Å": "C 8.44 2.08 2.25; C 4.81 7.03 1.91; C -2.08 7.87 2.34; C 4.11 3.95 2.20; C -0.27 3.27 1.92; C 5.37 0.92 2.13; C 5.57 10.00 2.19; C 1.29 6.12 2.22; C 1.94 9.19 1.62; C 2.27 0.73 2.20; C 7.59 5.05 2.21"}}, {"copies": 12, "per_nm²": 9.9, "each_further_copy_eV": {"rev-vdW-DF2": -0.69, "r²SCAN+rVV10": -0.6, "optB88-vdW": -0.65, "RPBE": 0.31, "range": "1.00 eV, 178% of their mean size (0.09 eV without RPBE)", "signs": "differ, but only by RPBE's"}, "mean_of_all_copies_eV": {"rev-vdW-DF2": -2.03, "r²SCAN+rVV10": -1.92, "optB88-vdW": -2.04, "RPBE": -1.44}, "in_rev-vdW-DF2": {"copies_by_their_bonds": {"C to 1 Al": 11, "C to 2 Al": 1}, "bonds_to_the_slab_Å": {"C–Al": "2.00 to 2.17"}, "to_the_nearest_other_copy_Å": "2.94 to 3.12", "mean_bader_charge_e": -0.71, "work_function_eV": 4.61, "largest_move_of_a_slab_atom_Å": 0.54, "the_last_copy_is_bonded": "C to 1 Al", "the_last_copy's_wavenumbers_cm-1": "292 326 436 484 590 630 1142 1423 1429 3023 3103 3111", "structure_Å": "C 8.15 2.36 2.29; C 0.80 8.14 2.27; C 5.77 9.32 1.99; C 3.78 7.00 2.07; C -0.65 2.03 2.15; C 4.58 3.80 2.16; C 1.39 4.42 1.53; C 7.14 5.54 1.94; C 2.54 1.08 2.06; C -2.53 8.32 2.24; C -1.43 5.35 2.12; C 0.12 11.03 2.08"}}, {"copies": 13, "per_nm²": 10.8, "each_further_copy_eV": {"rev-vdW-DF2": -0.66, "r²SCAN+rVV10": -0.64, "optB88-vdW": -0.57, "RPBE": 0.27, "range": "0.93 eV, 174% of their mean size (0.09 eV without RPBE)", "signs": "differ, but only by RPBE's"}, "mean_of_all_copies_eV": {"rev-vdW-DF2": -1.93, "r²SCAN+rVV10": -1.83, "optB88-vdW": -1.93, "RPBE": -1.31}, "in_rev-vdW-DF2": {"copies_by_their_bonds": {"C to 1 Al": 11, "C to 2 Al": 2}, "bonds_to_the_slab_Å": {"C–Al": "2.01 to 2.33"}, "to_the_nearest_other_copy_Å": "3.13 to 3.19", "mean_bader_charge_e": -0.71, "work_function_eV": 4.51, "largest_move_of_a_slab_atom_Å": 0.62, "the_last_copy_is_bonded": "C to 2 Al", "the_last_copy's_wavenumbers_cm-1": "247 316 353 420 580 618 1228 1357 1417 2868 3009 3117", "structure_Å": "C 0.50 5.78 2.08; C -1.90 8.06 2.25; C 7.96 1.78 2.14; C 5.49 4.14 2.24; C 2.41 3.28 2.03; C 3.60 6.65 2.19; C 4.56 9.62 1.54; C 1.71 0.22 2.15; C 1.20 8.96 2.03; C 4.75 1.06 1.96; C -0.71 2.59 2.13; C 6.70 7.32 2.14; C 8.74 5.00 1.60"}}, {"copies": 14, "per_nm²": 11.6, "mean_of_all_copies_eV": {"rev-vdW-DF2": -1.77, "r²SCAN+rVV10": -1.67, "optB88-vdW": -1.77, "RPBE": -1.15}, "in_rev-vdW-DF2": {"copies_by_their_bonds": {"C to 1 Al": 9, "C to 2 Al": 4, "C to 2 Al; H to 1 Al": 1}, "bonds_to_the_slab_Å": {"C–Al": "2.01 to 2.23", "H–Al": "1.89"}, "to_the_nearest_other_copy_Å": "2.83 to 3.24", "mean_bader_charge_e": -0.76, "work_function_eV": 4.21, "largest_move_of_a_slab_atom_Å": 1.72, "the_last_copy_is_bonded": "C to 1 Al", "the_last_copy's_wavenumbers_cm-1": "250 293 332 445 647 661 1175 1423 1445 2945 3040 3087", "structure_Å": "C 7.09 5.19 1.98; C -0.45 1.89 2.14; C 8.87 -0.81 2.22; C -3.11 10.89 2.27; C 8.09 2.24 2.27; C 4.03 6.37 2.26; C -2.36 7.99 2.12; C 6.13 8.62 1.45; C 1.59 4.54 1.48; C 0.27 10.33 1.52; C -1.40 4.93 2.29; C 3.45 2.26 0.24; C 4.92 3.29 2.73; C 0.91 7.25 2.80"}}], "denser_layers": "With 15 copies PET-MAD's relaxations left no such layer: two copies came within bonding distance (38 starts); one of the slab's atoms left its site (26 starts). DFT didn't try that count. So the last row is where the search ended, and a real layer may saturate before or after it.", "whether_the_methods_agree_on_further_copies": {"margin_eV": 0.05, "on_each_member's_sign": {"agree": 4, "disagree": 3}, "on_each_pair's_order": {"agree": 20, "disagree": 0, "too_close_to_tell": 1}}, "doubts": ["Some of these results are doubtful; see the notes after them."], "notes_on_the_results": {"doubts": ["With 14 in the cell, atoms of the slab move by up to 1.7 Å, which the listed structures don't show. So those energies include a lifting of atoms or a rebuilding of the face, which wasn't searched for itself. They can lie several eV a cell above the lowest, so no further copy's energy is listed between such a row and the next."]}, "run_times": ["a search for a fragment's layers with the learned potential PET-MAD (150 atoms): 5,411 s on 16 vCPUs (AMD EPYC).", "anneals by molecular dynamics, and relaxations with a learned potential, and not DFT, 8 runs (94 to 146 atoms): 103 to 150 s each on one shared H100.", "relaxations with a learned potential, and not DFT, 8 runs (94 to 146 atoms): 1 to 2 s each on one shared H100.", "rev-vdW-DF2 relaxation of a slab in our DFT code, 29 runs (90 to 146 atoms): 31 to 499 s each on 16 vCPUs (AMD EPYC, Intel Xeon).", "rev-vdW-DF2 single point on a slab in our DFT code, with a search for lower electronic states, 10 runs (90 to 146 atoms): 43 to 930 s each on 16 vCPUs (AMD EPYC, Intel Xeon).", "r²SCAN+rVV10 single point on a slab in our DFT code, with a search for lower electronic states, 9 runs (90 to 146 atoms): 118 to 549 s each on 16 vCPUs (AMD EPYC, Intel Xeon).", "optB88-vdW single point on a slab in our DFT code, with a search for lower electronic states, 9 runs (90 to 146 atoms): 32 to 296 s each on 16 vCPUs (AMD EPYC, Intel Xeon).", "RPBE single point on a slab in our DFT code, with a search for lower electronic states, 9 runs (90 to 146 atoms): 37 to 107 s each on 16 vCPUs (AMD EPYC, Intel Xeon).", "rev-vdW-DF2 force constants of an adsorbate by finite differences in our DFT code, 8 runs (94 to 146 atoms): 310 to 623 s each on 16 vCPUs (AMD EPYC, Intel Xeon)."]}